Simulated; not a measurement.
{"formula": "CrPd15Sb4", "space_group": "P4/mmm", "property": "electric field gradients and quadrupole couplings", "method": {"name": "r²SCAN", "program": "dft", "known_error": "In our tests on 74 crystals, none a known magnet or with a U, 83 quadrupole couplings lay typically 10% from the measured ones, but small ones can be far off, and in four salts with nearly degenerate d orbitals Fe's Mössbauer splittings were mostly 1.6 to 3 times too large."}, "notes": ["Spin–orbit coupling is left out, which can move the gradients at and beside Sb. In our tests it moved some heavy elements' by next to nothing, and Bi's in Bi₂Se₃ by over half.", "The gradients are those of the magnetic state, whose order, uneven filling of the orbitals or slight distortion can give a site a gradient or an asymmetry that the structure's symmetry forbids. An NQR line leaves out the hyperfine field of that order, which would split it.", "The remaining notes are on the crystal's structure and ground state.", "r²SCAN puts the magnetic metals Cr, Fe and Co too low in energy beside many of their compounds, so one that has been made can seem unstable, most of all where that element is among its competing phases.", "r²SCAN can give a metal moments that are too large, or that the real one lacks, and can choose the wrong order."], "caution": "Some of these results are doubtful; see the notes after them.", "structure": {"cell": {"a": 4.003, "c": 19.956}, "sites": [["Cr", "1a", 0, 0, 0], ["Pd", "1c", 0.5, 0.5, 0], ["Pd", "2e", 0, 0.5, 0.5], ["Pd", "2h", 0.5, 0.5, 0.2006], ["Pd", "2h", 0.5, 0.5, 0.4004], ["Pd", "4i", 0, 0.5, 0.0966], ["Pd", "4i", 0, 0.5, 0.2991], ["Sb", "2g", 0, 0, 0.1902], ["Sb", "2g", 0, 0, 0.3971]], "relaxed_in": "r²SCAN", "starting_structure": "a calculated one from the Alexandria database"}, "values": {"sites": null}, "ground_state": {"method": "r²SCAN", "program": "dft", "energy_above_hull_meV_per_atom": 45, "magnetic_order": "antiferromagnetic"}, "notes_on_the_results": {"notes": ["The gradients are for atoms at rest. Vzz is the tensor's principal value of largest size, in 10²¹ V/m², and η its asymmetry. C_Q is the size of eQVzz/h, for ¹²¹Sb, which has spin 5/2 and Q = −543 mb (Stone, IAEA, INDC(NDS)-0833, 2021). A site's number counts its element's sites in the structure's order. None is given as a value, since a gradient at Sb didn't settle.", "The gradient at Sb1 didn't settle, since its Vzz of about −0.35 changes by 0.13 on a coarser mesh of k-points.", "At Sb2, Vzz = +0.81 along c and η = 0, so ¹²¹Sb has C_Q = 10.6 MHz and its highest NQR line at 3.19 MHz. A coarser mesh of k-points changes it by 19%.", "By Löwdin's projections, Sb2's p orbital along the axis of Vzz holds 1.03 electrons, and the two across it 1.04 each on average. These counts move charge from anions to cations, so they compare only between sites with like neighbours, and to about 0.03 electron. In our tests an imbalance of under 0.2 electron followed the gradient poorly.", "Vzz at other sites: Cr −1.45, Pd1 −3.31, Pd2 −9.01, Pd3 −9.28, Pd4 −9.06, Pd5 −6.35, Pd6 −9.05.", "At another element's site that isn't called unsure, a coarser mesh of k-points may change the gradient by up to a quarter, or by 0.04 × 10²¹ V/m² where it is small."]}, "run_times": {"this_property": ["r²SCAN single point with electric field gradients, 2 runs (40 atoms, spin-polarised): 64 s (100 k-points) and 99 s (243 k-points) on 16 vCPUs (AMD EPYC).", "r²SCAN single point (40 atoms, 196 k-points, spin-polarised): 2.3 min on 16 vCPUs (AMD EPYC).", "Together these used 81 vCPU-minutes."]}}